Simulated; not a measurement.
{"formula": "Y3SnN2", "space_group": "P6_3/mmc", "property": "Bader charges", "method": {"name": "r²SCAN, with Bader's analysis of the density", "program": "our DFT code", "known_error": "In our tests on over 100 crystals, our DFT code's and VASP's mean charges of an element differed by 0.01 e in the median, and by about 0.3 e at most, in perchlorates, where our DFT code's match a calculation with all the electrons."}, "notes": ["Sites are numbered by element in the order of the structure's list, and are given only where an element's atoms differ by 0.05 e or more.", "A Bader charge is not an oxidation state: in a salt it's usually smaller, and in an alloy it also counts how the atoms share the space.", "Our own script averages the atoms' charges, and gives any maximum of the density on a bond between two like atoms of a non-metal or metalloid to those atoms.", "Electrons between the atoms, as in an electride, count as an atom's unless the density has a maximum there.", "The values leave out spin–orbit coupling."], "values": {"mean_charges_e": {"Y": 1.75, "Sn": -1.21, "N": -2.02}, "charges_of_unlike_sites_e": {"Y1": 1.84, "Y2": 1.71}, "mean_basin_volumes_Å3": {"Y": 14.7, "Sn": 34.8, "N": 16.5}}, "structure": {"cell": {"a": 3.516, "c": 20.919}, "sites": [["Y", "2a", 0, 0, 0], ["Y", "4f", "1/3", "2/3", 0.1291], ["Sn", "2b", 0, 0, 0.25], ["N", "4f", "1/3", "2/3", 0.5695]], "relaxed_in": "r²SCAN", "starting_structure": "a calculated one from the Open Quantum Materials Database"}, "ground_state": {"method": "r²SCAN", "program": "our DFT code", "energy_above_hull_meV_per_atom": 51, "magnetic_order": "none"}, "run_times": {"this_property": ["Our DFT code, r²SCAN single point with Bader charges (12 atoms, 588 k-points): 24 s on 4 vCPUs (AMD EPYC)."]}}